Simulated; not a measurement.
{"formula": "BaNi2(PO4)2", "space_group": "R-3", "property": "magnetic ordering temperature, exchange couplings and magnons", "method": {"name": "r²SCAN+U (U = 2.4 eV on Ni) fit to collinear orders' energies, with a classical Monte Carlo", "program": "The DFT code and UppASD 6.0.2", "known_error": "On oxides and fluorides with a U it was mostly too low, and came within a quarter of the measured ordering temperature for 7 of 9 in our first test but only 1 of 11 in a second, where it gave 0.1 to 2 times the measured one, and it was far too high for a ferromagnetic iodide."}, "notes": ["The couplings are from the energies of collinear orders, with the relaxed crystal held. 11 runs were made, in cells of up to 26 atoms. The k-meshes have 36 to 64 points.", "The magnons are from linear spin-wave theory without anisotropy.", "The Curie–Weiss temperature is much rougher than an ordering temperature, and can have the wrong sign where couplings compete.", "A coupling's neighbours are the number of such pairs that an atom of its first site has, on average.", "With the same couplings, quantum spins S would have mean-field and Curie–Weiss temperatures (S + 1)/S times as large as these classical ones.", "With a U the couplings and magnons may still be too strong. Classical spins order too low, which can hide that in the temperature.", "The remaining notes are on the crystal's structure and ground state.", "In our tests on oxides of divalent Mn or Ni, the gap in r²SCAN with a U was mostly too narrow, by up to 1.8 eV.", "r²SCAN+U can choose the wrong magnetic order, or give one to a crystal that really has none."], "caution": "Some of these results are doubtful; see the notes after them.", "structure": {"cell": {"a": 4.808, "c": 23.379}, "sites": [["Ba", "3a", 0, 0, 0], ["Ni", "6c", 0, 0, 0.1688], ["P", "6c", 0, 0, 0.4268], ["O", "6c", 0, 0, 0.362], ["O", "18f", 0.0088, 0.3111, 0.5517]], "relaxed_in": "r²SCAN+U (U = 2.4 eV on Ni)", "starting_structure": "a measured one from the Crystallography Open Database"}, "values": {"neel_temperature_K": 11, "mean_field_temperature_K": 23, "curie_weiss_temperature_K": -22, "model_keeps_the_order": true, "magnon_bandwidth_meV": 5.9, "fastest_magnon_speed_km_per_s": 3.4, "slowest_magnon_speed_km_per_s": 0.14, "mean_spins_with_what_they_induce_μB": {"Ni": 2.0}, "chief_couplings": [{"pair": "Ni–Ni", "distance_Å": 2.78, "neighbours": 3, "spins": "opposed", "J_meV": -0.01}, {"pair": "Ni–Ni", "distance_Å": 4.81, "neighbours": 6, "spins": "parallel", "J_meV": 0.02}, {"pair": "Ni–Ni", "distance_Å": 5.55, "neighbours": 3, "spins": "opposed", "J_meV": -1.9}, {"pair": "Ni–Ni", "distance_Å": 7.89, "neighbours": 1, "spins": "opposed", "J_meV": 0.0}]}, "measured": ["The measured magnetic order is antiferromagnetic, at low temperature (quoted by Klyushina et al., arXiv:1801.00962, 2018).", "The measured Néel temperature is 24 K (quoted by Mine et al., arXiv:0805.4305, 2008).", "A real order can be non-collinear, or repeat over a longer distance than any of the few arrangements that are calculated.", "Measured: Néel temperature 23.5 K (single crystal, elastic neutron scattering)."], "ground_state": {"method": "r²SCAN+U", "program": "dft", "energy_above_hull_meV_per_atom": 0, "magnetic_order": "antiferromagnetic"}, "notes_on_the_results": {"notes": ["They are fitted to E = −Σ J e·e over pairs of unit vectors, so a positive J favours parallel spins. There are 4 couplings, out to 7.9 Å, which take in those of longer bonds. The fit has no separate term for 2 bonds within that reach. The fit misses the energies by 0.00 meV per spin, where those energies span 5.8 meV per spin.", "All of one atom's couplings add up to: Ni +5.85 meV. In such a sum each counts as positive where it favours this order. In the model, parallel spins lie 5.7 meV per spin above this order, with the structure held.", "In the model this order is stable against every small turn, so no spiral, canting or other order lies lower.", "Its layers or chains are hardly coupled, or their couplings cancel, and a lone layer or chain of such spins never quite orders. So the Monte Carlo's figure is only an estimate: the temperature at which the order spreads across the finite sample that was simulated, or across one of its layers. Whether and where the real crystal orders would depend on its anisotropy and on quantum fluctuations, which are left out."]}, "run_times": {"this_property": ["r²SCAN+U single point, 2 runs (13 atoms, 64 k-points, spin-polarised): 27 to 45 s each on 4 vCPUs.", "r²SCAN+U single point, 9 runs (26 atoms, spin-polarised): from 9 s (49 k-points) to 65 s (36 k-points) on 16 vCPUs, summing to 3.9 min.", "UppASD, classical Heisenberg Monte Carlo temperature scan with the model's ground state and spin waves (2 spins and 13 couplings per cell, supercells of some thousands of spins): 33 s on 16 vCPUs (AMD EPYC).", "Together these used 75 vCPU-minutes."]}}